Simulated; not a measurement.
{"formula": "LiIrCdH6", "space_group": "F-43m", "property": "electric field gradients and quadrupole couplings", "method": {"name": "r²SCAN", "program": "dft", "known_error": "In our tests on 74 crystals, 83 quadrupole couplings of various elements lay typically 10% from the measured ones, and within 25% four times in five, though small ones can be far off."}, "notes": ["The gradients are for atoms at rest. Vzz is the tensor's principal value of largest size. A coupling is the size of eQVzz/h, for the isotope's tabulated quadrupole moment Q (Stone, IAEA, INDC(NDS)-0833, 2021).", "Spin–orbit coupling is left out, which can move the gradients at and beside Ir. In our tests it moved some heavy elements' by next to nothing, and Bi's in Bi₂Se₃ by over half.", "Our tests had no ²H.", "The remaining notes are on the crystal's structure and ground state.", "The gap in r²SCAN is typically 20 to 30% too narrow, by our tests."], "values": {"sites": {"Li": {"Vzz_1e21_V_per_m2": 0.0}, "Ir": {"Vzz_1e21_V_per_m2": 0.0}, "Cd": {"Vzz_1e21_V_per_m2": 0.0}, "H": {"Vzz_1e21_V_per_m2": 1.23, "asymmetry": 0.09, "Vzz_axis": "along ⟨100⟩ (towards a neighbouring Ir)", "isotope": "2H", "quadrupole_coupling_size_MHz": 0.085, "highest_NQR_line_MHz": 0.066}}}, "structure": {"cell": {"a": 6.787}, "sites": [["Li", "4a", 0, 0, 0], ["Ir", "4c", 0.25, 0.25, 0.25], ["Cd", "4b", 0.5, 0.5, 0.5], ["H", "24g", 0.0061, 0.25, 0.25]], "relaxed_in": "r²SCAN", "starting_structure": "a calculated one, made by putting other elements into a structure from the Materials Project or the Crystallography Open Database and relaxing it with the learned potential PET-OMat"}, "ground_state": {"method": "r²SCAN", "program": "dft", "energy_above_hull_meV_per_atom": 0, "magnetic_order": "none"}, "notes_on_the_results": {"notes": ["Among the atoms of H, Vzz lies along 3 different directions."]}, "run_times": {"this_property": ["r²SCAN single point with electric field gradients (9 atoms, 8×8×8 k-mesh): 2 s on 4 vCPUs (AMD EPYC)."]}}